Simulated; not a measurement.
{"formula": "Pt2CuAl", "space_group": "P4/mmm", "property": "Seebeck coefficient against doping and temperature", "of": {"carriers": "holes"}, "method": {"name": "Boltzmann equation at a constant relaxation time, on HSE06's bands with spin–orbit coupling, as our own script fitted them to its levels and r²SCAN's", "program": "The DFT code and BoltzTraP2 26.3.1", "known_error": "In our tests on five undoped semimetals at 300 K, it had the wrong sign in two, and missed the measured coefficients by 8 to 79 μV/K, while it gave another, Fe₂VAl, a false gap of about 1 eV. In later tests with the DFT code on ScAs and WSi₂, whose bands overlap by over 1 eV, it had the right signs, and missed their small coefficients by up to 7 μV/K. Our only test on a doped crystal whose bands overlap by over 0.1 eV in r²SCAN was Cu₃SbSe₄, which is really a semiconductor, and there it missed measured coefficients by up to 370 μV/K."}, "notes": ["Each mass is that of one parabolic band with as many holes and the same conductivity or Seebeck coefficient. Those are of the holes alone, and count the undoped crystal's own among them.", "The values without an axis are for grains of all orientations side by side.", "While one sign of carrier conducts, the coefficient depends on how the relaxation time changes with energy, and not on its length. The second set of values has scattering in proportion to the density of states, which in doped crystals missed measurements by more, nearly always falling short, and sometimes had the wrong sign. Among undoped semimetals it had the measured sign in CoSi, NbP, NbAs, TaAs and ScAs, but on r²SCAN's bands not in Fe₂VAl.", "Doping only moves the Fermi level in the static crystal's bands, which is crude at 10²¹ per cm³. Phonon drag and polarons are left out, and whether the crystal can be so doped or so heated isn't calculated.", "The remaining notes are on the crystal's structure and ground state.", "A real form can lie above another if it is made at high pressure or temperature. DFT can also misrank two forms, as r²SCAN puts rutile above anatase, and hcp Co above bcc."], "caution": "Some of these results are doubtful; see the notes after them.", "structure": {"cell": {"a": 3.966, "c": 3.497}, "sites": [["Pt", "2e", 0, 0.5, 0.5], ["Cu", "1a", 0, 0, 0], ["Al", "1c", 0.5, 0.5, 0]], "relaxed_in": "r²SCAN", "starting_structure": "a calculated one from the Materials Project"}, "values": {"seebeck_coefficient_microvolt_per_K": null}, "ground_state": {"method": "r²SCAN", "program": "dft", "energy_above_hull_meV_per_atom": 12, "magnetic_order": "none"}, "notes_on_the_results": {"notes": ["The fit to HSE06's levels misses by more than our check allows. The interpolation misses further points by about 12 meV, which is more than our check allows. So the figures are only a guide, and aren't counted as this crystal's values.", "The bands are r²SCAN's, corrected by a fit to HSE06's own levels at 108 k-points. Near the edges the fit misses a point that is left out of it by about 142 meV, on average.", "The bands have an overlap of 1.49 eV, against an overlap of 1.04 eV in r²SCAN with spin–orbit coupling. A narrow gap or an overlap can change much with the method, and these results with it.", "Within 0.3 eV of their top, the valence bands have maxima at a point near k = (0.07, 0.07, 0.18) (8 valleys) and at a point near k = (0, 0, 0.24) (2 valleys, 0.19 eV lower). Here k is in the reciprocal axes of the conventional cell. Near the valence band's top the fit misses one of HSE06's own levels by 63 meV, so a valley there may be only the fit's, and the holes' masses and coefficients may be well off. Valleys with a barrier of under 15 meV between them count as one.", "BoltzTraP2 interpolated the bands from 863 k-points that symmetry leaves distinct, and misses further points in and around the overlap by about 12 meV.", "If the real crystal has a gap, even HSE06 may leave it too narrow or closed, since the structure was relaxed without one, which can move the bonds that set it.", "The undoped crystal's own electrons and holes change the coefficient by 10 μV/K or more up to 10²¹ per cm³ at 300 K, up to 10²¹ at 600 K and up to 10²¹ at 900 K, and the second set's often at heavier doping and lower temperature too. Those values hang on the overlap, and on giving electrons and holes the same relaxation time.", "The undoped values hang on the overlap, and the coefficient above all on the assumption that electrons and holes have the same relaxation time.", "The highest power factor is sought among the dopings of 10¹⁷ to 10²¹ per cm³ that give the coefficient the carriers' own sign, and leave the Fermi level within 0.5 eV of the overlap. At 300, 600 and 900 K it is still rising at one of those limits. At 300, 600 and 900 K its coefficient is under 100 μV/K in size, so the carriers' own conduction of heat would leave a poor thermoelectric.", "The remaining notes are on the crystal's structure and ground state.", "The crystal lies 12 meV per atom above another structure of this formula, one from Alexandria in space group I4/mmm."]}, "run_times": {"this_property": ["r²SCAN+SOC single point with band energies, 8 runs (4 atoms, 896 k-points): from 9 s (bands at 80 k-points) to 13 s (bands at 131 k-points) on 16 vCPUs (AMD EPYC), summing to 86 s.", "r²SCAN+SOC single point with band energies, 3 runs (4 atoms, 896 k-points): from 17 s (bands at 11 k-points) to 19 s (bands at 20 k-points) on 4 vCPUs (AMD EPYC), summing to 54 s.", "Gaussian-process model of a hybrid's correction to the bands, 5 runs: 1 to 2 s each on 4 vCPUs (AMD EPYC), summing to 9 s.", "HSE06+SOC single point with band energies, 4 runs (4 atoms, 108 k-points, light settings): from 3.2 min to 5.8 min (both of those: bands at 20 k-points) on 16 vCPUs, summing to 16 min.", "BoltzTraP2, band interpolation and Boltzmann transport (4 atoms, 9 bands, 863 irreducible k-points): 64 s on 4 vCPUs (AMD EPYC).", "BoltzTraP2, band interpolation and search for valleys (4 atoms, 9 bands, 863 irreducible k-points): 56 s on 4 vCPUs (AMD EPYC).", "Together these used 5.0 vCPU-hours."]}}